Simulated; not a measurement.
{"formula": "HfNiZn11", "space_group": "C2/m", "property": "Bader charges", "method": {"name": "r²SCAN, with Bader's analysis of the density", "program": "our DFT code", "known_error": "In our tests on over 100 crystals, our DFT code's and VASP's mean charges of an element differed by 0.01 e in the median, and by about 0.3 e at most, in perchlorates, where our DFT code's match a calculation with all the electrons."}, "notes": ["Sites are numbered by element in the order of the structure's list, and are given only where an element's atoms differ by 0.05 e or more.", "A Bader charge is not an oxidation state: in a salt it's usually smaller, and in an alloy it also counts how the atoms share the space.", "Our own script averages the atoms' charges, and gives any maximum of the density on a bond between two like atoms of a non-metal or metalloid to those atoms.", "Electrons between the atoms, as in an electride, count as an atom's unless the density has a maximum there.", "The values leave out spin–orbit coupling."], "structure": {"cell": {"a": 4.979, "b": 12.18, "c": 6.526, "beta": 112.21}, "sites": [["Hf", "2a", 0, 0, 0], ["Ni", "2c", 0, 0, 0.5], ["Zn", "2d", 0, 0.5, 0.5], ["Zn", "4e", 0.25, 0.25, 0], ["Zn", "8j", 0.1124, 0.3955, 0.2145], ["Zn", "8j", 0.1626, 0.1708, 0.3549]], "relaxed_in": "r²SCAN", "starting_structure": "a calculated one from the Alexandria database"}, "values": {"mean_charges_e": {"Hf": 1.51, "Ni": -0.46, "Zn": -0.1}, "charges_of_unlike_sites_e": {"Zn1": -0.03, "Zn2": -0.15, "Zn3": -0.15, "Zn4": -0.03}, "mean_basin_volumes_Å3": {"Hf": 16.1, "Ni": 13.0, "Zn": 14.0}}, "ground_state": {"method": "r²SCAN", "program": "our DFT code", "energy_above_hull_meV_per_atom": 13, "magnetic_order": "none"}, "run_times": {"this_property": ["Our DFT code, r²SCAN single point with Bader charges (13 atoms, 480 k-points): 28 s on 16 vCPUs (AMD EPYC)."]}}